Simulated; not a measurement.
{"series": "Core levels after adsorption of the chlorosilanes on amorphous InGaZnO₄ with 6.9 OH per nm²", "what_changes": "the number of Cl", "about": "These values are gathered from the members' own records, and the series may have further members that aren't given here. A pair of members is compared in the methods that have both. The methods disagree on it if two put it in opposite orders, each by more than any stated margin, and it's otherwise too close to tell if one is within that margin. Signs are counted likewise. A percentage is null where the mean size is within the margin. Agreement between methods doesn't show that they're right.", "quantities": [{"quantity": "Si 2p3/2 binding energy from the clean face's vacuum level, in eV", "methods_and_checks": ["Plane-wave PAW DFT in VASP 6.6.1, as the difference of total energies with and without a core hole, corrected on a surface for the hole's periodic images. Each functional takes the same structure, which r²SCAN+rVV10 in our DFT code relaxed, mostly from a learned potential's proposal. Each element's binding energies are tied to one measured line, so the functionals' agreement on their size shows little, and it's their changes between members that test them. The runs have a frozen core, and on our test molecules r²SCAN's 2p shifts of Al, Si, P and S were on average 6 to 7% larger than all-electron PySCF's, by up to 0.6 eV, and some metals' were off by as large a share or more. A small shift whose initial- and final-state parts nearly cancel can be off by a larger one. A member with unlike atoms of an element gives the sort that its note names. Unless the quantity names an element, that atom can be of another element from one member to the next, as the one that binds comes first. Outside metals each face has its own zero, its vacuum level, so a change of binding energy between faces includes that of their potentials, and spectra wouldn't show it as it stands. Members can differ in their site and coverage, and their own records have the known errors."], "members": [{"member": "SiH2Cl2", "note": "2p3/2 of Si in SiH2Cl2, bonded to 2 H and 2 Cl, and to O of the surface; its sort is unchecked against measurements", "r²SCAN": 107.1, "HSE06": 107.22, "PBEsol": 106.88}, {"member": "SiHCl3", "note": "2p3/2 of Si in SiHCl3, bonded to H and 3 Cl, and to O of the surface; its sort is unchecked against measurements", "r²SCAN": 107.28, "HSE06": 107.43, "PBEsol": 107.03}, {"member": "SiCl4", "note": "2p3/2 of Si in SiCl4, bonded to 4 Cl, and to 2 O of the surface; its sort is unchecked against measurements", "r²SCAN": 108.29, "HSE06": 108.44, "PBEsol": 107.97}], "agreement": {"margin": 0.1, "all methods": {"on_each_member's_sign": {"agree": 3, "disagree": 0}, "on_each_pair's_order": {"agree": 3, "disagree": 0}}, "HSE06 against r²SCAN": {"on_each_member's_sign": {"agree": 3, "disagree": 0}, "on_each_pair's_order": {"agree": 3, "disagree": 0}, "mean_difference": 0.14, "mean_absolute_difference_as_percent_of_the_mean_size": 0.1, "mean_absolute_difference_in_changes_between_members_as_percent_of_their_mean_size": 2.5}, "PBEsol against r²SCAN": {"on_each_member's_sign": {"agree": 3, "disagree": 0}, "on_each_pair's_order": {"agree": 3, "disagree": 0}, "mean_difference": -0.263, "mean_absolute_difference_as_percent_of_the_mean_size": 0.2, "mean_absolute_difference_in_changes_between_members_as_percent_of_their_mean_size": 8.4}}}, {"quantity": "shift of the named atom's line from the free molecule's, in eV", "methods_and_checks": ["Plane-wave PAW DFT in VASP 6.6.1, as the difference of total energies with and without a core hole, corrected on a surface for the hole's periodic images. Each functional takes the same structure, which r²SCAN+rVV10 in our DFT code relaxed, mostly from a learned potential's proposal. Each element's binding energies are tied to one measured line, so the functionals' agreement on their size shows little, and it's their changes between members that test them. The runs have a frozen core, and on our test molecules r²SCAN's 2p shifts of Al, Si, P and S were on average 6 to 7% larger than all-electron PySCF's, by up to 0.6 eV, and some metals' were off by as large a share or more. A small shift whose initial- and final-state parts nearly cancel can be off by a larger one. A member with unlike atoms of an element gives the sort that its note names. Unless the quantity names an element, that atom can be of another element from one member to the next, as the one that binds comes first. Outside metals each face has its own zero, its vacuum level, so a change of binding energy between faces includes that of their potentials, and spectra wouldn't show it as it stands. Members can differ in their site and coverage, and their own records have the known errors."], "members": [{"member": "SiH2Cl2", "note": "2p3/2 of Si in SiH2Cl2, bonded to 2 H and 2 Cl, and to O of the surface; counted from free SiH2Cl2's Si bonded to 2 H and 2 Cl; its sort is unchecked against measurements", "r²SCAN": -1.74, "HSE06": -1.66, "PBEsol": -1.86}, {"member": "SiHCl3", "note": "2p3/2 of Si in SiHCl3, bonded to H and 3 Cl, and to O of the surface; counted from free SiHCl3's Si bonded to H and 3 Cl; its sort is unchecked against measurements", "r²SCAN": -2.26, "HSE06": -2.17, "PBEsol": -2.35}, {"member": "SiCl4", "note": "2p3/2 of Si in SiCl4, bonded to 4 Cl, and to 2 O of the surface; counted from free SiCl4's Si bonded to 4 Cl; its sort is unchecked against measurements", "r²SCAN": -1.91, "HSE06": -1.83, "PBEsol": -2.02}], "agreement": {"margin": 0.1, "all methods": {"on_each_member's_sign": {"agree": 3, "disagree": 0}, "on_each_pair's_order": {"agree": 3, "disagree": 0}}, "HSE06 against r²SCAN": {"on_each_member's_sign": {"agree": 3, "disagree": 0}, "on_each_pair's_order": {"agree": 3, "disagree": 0}, "mean_difference": 0.0833, "mean_absolute_difference_as_percent_of_the_mean_size": 4.2, "mean_absolute_difference_in_changes_between_members_as_percent_of_their_mean_size": 1.9}, "PBEsol against r²SCAN": {"on_each_member's_sign": {"agree": 3, "disagree": 0}, "on_each_pair's_order": {"agree": 3, "disagree": 0}, "mean_difference": -0.107, "mean_absolute_difference_as_percent_of_the_mean_size": 5.4, "mean_absolute_difference_in_changes_between_members_as_percent_of_their_mean_size": 5.8}}}, {"quantity": "Cl 2p3/2 binding energy from the clean face's vacuum level, in eV", "methods_and_checks": ["Plane-wave PAW DFT in VASP 6.6.1, as the difference of total energies with and without a core hole, corrected on a surface for the hole's periodic images. Each functional takes the same structure, which r²SCAN+rVV10 in our DFT code relaxed, mostly from a learned potential's proposal. Each element's binding energies are tied to one measured line, so the functionals' agreement on their size shows little, and it's their changes between members that test them. The runs have a frozen core, and on our test molecules r²SCAN's 2p shifts of Al, Si, P and S were on average 6 to 7% larger than all-electron PySCF's, by up to 0.6 eV, and some metals' were off by as large a share or more. A small shift whose initial- and final-state parts nearly cancel can be off by a larger one. A member with unlike atoms of an element gives the sort that its note names. Unless the quantity names an element, that atom can be of another element from one member to the next, as the one that binds comes first. Outside metals each face has its own zero, its vacuum level, so a change of binding energy between faces includes that of their potentials, and spectra wouldn't show it as it stands. Members can differ in their site and coverage, and their own records have the known errors."], "members": [{"member": "SiH2Cl2", "note": "2p3/2 of Cl in SiH2Cl2, bonded to Si; the mean of 1 at 203.48 and 1 at 204.49 in r²SCAN; its sort is unchecked against measurements", "r²SCAN": 203.98, "HSE06": 203.99, "PBEsol": 203.92}, {"member": "SiHCl3", "note": "2p3/2 of Cl in SiHCl3, bonded to Si; the mean of 1 at 203.51 and 2 at 203.97 in r²SCAN; its sort is unchecked against measurements", "r²SCAN": 203.82, "HSE06": 203.83, "PBEsol": 203.75}, {"member": "SiCl4", "note": "2p3/2 of Cl in SiCl4, bonded to Si, and to Zn of the surface; its sort is unchecked against measurements", "r²SCAN": 203.55, "HSE06": 203.57, "PBEsol": 203.5}], "agreement": {"margin": 0.1, "all methods": {"on_each_member's_sign": {"agree": 3, "disagree": 0}, "on_each_pair's_order": {"agree": 3, "disagree": 0}}, "HSE06 against r²SCAN": {"on_each_member's_sign": {"agree": 3, "disagree": 0}, "on_each_pair's_order": {"agree": 3, "disagree": 0}, "mean_difference": 0.0133, "mean_absolute_difference_as_percent_of_the_mean_size": 0.0, "mean_absolute_difference_in_changes_between_members_as_percent_of_their_mean_size": 2.3}, "PBEsol against r²SCAN": {"on_each_member's_sign": {"agree": 3, "disagree": 0}, "on_each_pair's_order": {"agree": 3, "disagree": 0}, "mean_difference": -0.06, "mean_absolute_difference_as_percent_of_the_mean_size": 0.0, "mean_absolute_difference_in_changes_between_members_as_percent_of_their_mean_size": 4.7}}}, {"quantity": "shift from the substrate's own line, of a surface atom that the species has changed, in eV", "methods_and_checks": ["Plane-wave PAW DFT in VASP 6.6.1, as the difference of total energies with and without a core hole, corrected on a surface for the hole's periodic images. Each functional takes the same structure, which r²SCAN+rVV10 in our DFT code relaxed, mostly from a learned potential's proposal. Each element's binding energies are tied to one measured line, so the functionals' agreement on their size shows little, and it's their changes between members that test them. The runs have a frozen core, and on our test molecules r²SCAN's 2p shifts of Al, Si, P and S were on average 6 to 7% larger than all-electron PySCF's, by up to 0.6 eV, and some metals' were off by as large a share or more. A small shift whose initial- and final-state parts nearly cancel can be off by a larger one. A member with unlike atoms of an element gives the sort that its note names. Unless the quantity names an element, that atom can be of another element from one member to the next, as the one that binds comes first. Outside metals each face has its own zero, its vacuum level, so a change of binding energy between faces includes that of their potentials, and spectra wouldn't show it as it stands. Members can differ in their site and coverage, and their own records have the known errors."], "members": [{"member": "SiH2Cl2", "note": "1s of surface O bonded to H and Ga, and to Si of the species; its sort is unchecked against measurements", "r²SCAN": 3.02, "HSE06": 3.07, "PBEsol": 2.86}, {"member": "SiHCl3", "note": "1s of surface O bonded to 2 Zn, and to Si of the species; its sort is unchecked against measurements", "r²SCAN": 1.11, "HSE06": 1.1, "PBEsol": 1.09}, {"member": "SiCl4", "note": "2p3/2 of surface Zn bonded to 4 O, and to Cl of the species; its sort is unchecked against measurements", "r²SCAN": 0.25, "HSE06": 0.25, "PBEsol": 0.21}], "agreement": {"margin": 0.1, "all methods": {"on_each_member's_sign": {"agree": 3, "disagree": 0}, "on_each_pair's_order": {"agree": 3, "disagree": 0}}, "HSE06 against r²SCAN": {"on_each_member's_sign": {"agree": 3, "disagree": 0}, "on_each_pair's_order": {"agree": 3, "disagree": 0}, "mean_difference": 0.0133, "mean_absolute_difference_as_percent_of_the_mean_size": 1.4, "mean_absolute_difference_in_changes_between_members_as_percent_of_their_mean_size": 2.2}, "PBEsol against r²SCAN": {"on_each_member's_sign": {"agree": 3, "disagree": 0}, "on_each_pair's_order": {"agree": 3, "disagree": 0}, "mean_difference": -0.0733, "mean_absolute_difference_as_percent_of_the_mean_size": 5.0, "mean_absolute_difference_in_changes_between_members_as_percent_of_their_mean_size": 5.1}}}]}